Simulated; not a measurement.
{"formula": "La2Ag6Zn3", "space_group": "P-62m", "property": "electric field gradients and quadrupole couplings", "method": {"name": "r²SCAN", "program": "dft", "known_error": "In our tests on 74 crystals, 83 quadrupole couplings of various elements lay typically 10% from the measured ones, and within 25% four times in five, though small ones can be far off."}, "notes": ["The gradients are for atoms at rest. Vzz is the tensor's principal value of largest size. A coupling is the size of eQVzz/h, for the isotope's tabulated quadrupole moment Q (Stone, IAEA, INDC(NDS)-0833, 2021). A site's number counts its element's sites in the structure's order."], "caution": "Some of these results are doubtful; see the notes after them.", "structure": {"cell": {"a": 7.852, "c": 4.36}, "sites": [["La", "2c", "1/3", "2/3", 0], ["Ag", "3f", 0.2042, 0, 0], ["Ag", "3g", 0.719, 0, 0.5], ["Zn", "3g", 0.3858, 0, 0.5]], "relaxed_in": "r²SCAN", "starting_structure": "a calculated one from the Alexandria database"}, "values": {"sites": {"La": {"Vzz_1e21_V_per_m2": 3.17, "asymmetry": 0.0, "Vzz_axis": "along c", "isotope": "139La", "quadrupole_coupling_size_MHz": 15.8, "highest_NQR_line_MHz": 3.38}, "Ag1": {"Vzz_1e21_V_per_m2": 3.9, "asymmetry": 0.15}, "Ag2": {"Vzz_1e21_V_per_m2": 1.57, "asymmetry": 0.19}, "Zn": {"Vzz_1e21_V_per_m2": 3.91, "asymmetry": 0.34, "isotope": "67Zn", "quadrupole_coupling_size_MHz": 11.5, "highest_NQR_line_MHz": 3.39}}}, "ground_state": {"method": "r²SCAN", "program": "dft", "energy_above_hull_meV_per_atom": 69, "magnetic_order": "none"}, "notes_on_the_results": {"notes": ["At Ag1, Ag2 and Zn, a coarser mesh of k-points may change the gradient by up to a quarter, or by 0.04 × 10²¹ V/m² where it is small."]}, "run_times": {"this_property": ["r²SCAN single point with electric field gradients (11 atoms, 960 k-points): 24 s on 16 vCPUs (Intel Xeon).", "r²SCAN single point with electric field gradients (11 atoms, 588 k-points): 85 s on 4 vCPUs (Intel Xeon).", "Together these used 12 vCPU-minutes."]}}